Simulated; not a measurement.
{"formula": "SiC", "space_group": "P3m1", "property": "doping limits", "method": {"name": "r²SCAN supercells of the charged native defects, at one k-point, corrected for their size, and set against HSE06's band edges", "program": "VASP 6.6.1, with our DFT code for the band edges and the permittivity, and pydefect 0.10.1 for the correction", "known_error": "Where two crystals' limits differed by 0.75 eV or more, the one with the lower value had reached the higher measured carrier density in 26 of 26 p-type pairs, mostly against three oxides, and 36 of 47 n-type ones, and in wide gaps the limits can be too hopeful by 0.7 eV or more."}, "notes": ["A limit is the Fermi level at which the first of these native defects costs nothing, and says nothing of whether a dopant dissolves or is shallow.", "The remaining notes are on the crystal's structure and ground state.", "The gap in r²SCAN is typically 20 to 30% too narrow, by our tests."], "caution": "The crystal's structure or ground state is in some doubt; see the notes after the results.", "values": {"host_band_gap_eV": 2.9, "p_type_limit_above_valence_band_eV": -0.54, "n_type_limit_below_conduction_band_eV": -1.46, "growth_for_these_limits": "the best for each doping"}, "structure": {"cell": {"a": 3.078, "c": 25.182}, "sites": [["Si", "1a", 0, 0, 0], ["Si", "1a", 0, 0, 0.2001], ["Si", "1a", 0, 0, 0.4001], ["Si", "1a", 0, 0, 0.6002], ["Si", "1b", "1/3", "2/3", 0.1001], ["Si", "1b", "1/3", "2/3", 0.5002], ["Si", "1b", "1/3", "2/3", 0.8001], ["Si", "1c", "2/3", "1/3", 0.3001], ["Si", "1c", "2/3", "1/3", 0.7], ["Si", "1c", "2/3", "1/3", 0.9001], ["C", "1a", 0, 0, 0.075], ["C", "1a", 0, 0, 0.275], ["C", "1a", 0, 0, 0.4751], ["C", "1a", 0, 0, 0.6752], ["C", "1b", "1/3", "2/3", 0.1753], ["C", "1b", "1/3", "2/3", 0.5754], ["C", "1b", "1/3", "2/3", 0.8753], ["C", "1c", "2/3", "1/3", 0.3753], ["C", "1c", "2/3", "1/3", 0.775], ["C", "1c", "2/3", "1/3", 0.9751]], "relaxed_in": "r²SCAN", "starting_structure": "a measured one from the Crystallography Open Database"}, "ground_state": {"method": "r²SCAN", "program": "our DFT code", "energy_above_hull_meV_per_atom": 0, "magnetic_order": "none"}, "notes_on_the_results": {"notes": ["The limits are from vacancies of Si and C; interstitial Si and C. Of the sites of Si and C, only three each were calculated. Net charges are in brackets, with any spin. With its electrons paired, each is taken at its usual charges, or, if it has none, at growing charges of both signs, up to one that is too great for it, and beyond 4 only as far as its ions' full charges lead. Unpaired electrons are tried where one of those states has a level for them. A listed state needn't be the defect's stable one anywhere in the gap, and at a high charge may include carriers that the host traps beside it. The supercell has 180 atoms, and its images lie 9.2 Å apart. There, at one mean-value k-point, away from Γ, VASP relaxed 61 defect structures with PBEsol, and then, with r²SCAN, each defect's best at each charge that it held. A relaxation stops, often at its first step in the second functional, once it is predicted to gain under 4 meV more in the first or 8 meV in the second, and that gain is counted. One that runs out of steps may have up to 50 meV left. The size correction (after Kumagai and Oba) uses a static permittivity of 9.8 to 10.3 by axis.", "Aligned by the mean electrostatic potential, HSE06's valence-band top lies 0.49 eV below r²SCAN's, and its conduction-band bottom 0.03 eV above r²SCAN's, whose gap is 2.38 eV with the supercell's settings. The chemical potentials are bounded by the crystal's competing phases, calculated in our DFT code with r²SCAN at 0 K. Any lower form of its own formula is ignored.", "p-type limit: −0.54 eV, counted from the valence-band top into the gap, and so inside the band. Only with the Fermi level there would the C vacancy (2+) cost nothing. This is in the growth that favours p-type doping most, with chemical potentials, counted from the elements at 0 K, of −0.60 eV for Si and 0.00 eV for C, in equilibrium with elemental C.", "In that growth, with the Fermi level at the valence-band top, the formation energies, in the order in which the donors would pin it, are 1.09 eV for the C vacancy (2+), 3.12 eV for interstitial Si (4+), 5.92 eV for interstitial C (4+), 4.73 eV for interstitial Si (3+, spin 1/2), 3.90 eV for interstitial C (2+), 2.79 eV for the C vacancy (+, spin 1/2) and 4.79 eV for interstitial C (+, spin 1/2). Where a defect costs more at a greater charge, by these energies it never takes that charge with the Fermi level in the gap. Around the C vacancy (2+), its 4 nearest Si (at first 1.89 Å away) move about 0.15 Å outwards.", "n-type limit: −1.46 eV, counted from the conduction-band bottom into the gap, and so inside the band. Only with the Fermi level there would the Si vacancy (4−) cost nothing. This is in the growth that favours n-type doping most, with chemical potentials, counted from the elements at 0 K, of 0.00 eV for Si and −0.60 eV for C, in equilibrium with elemental Si.", "In that growth, with the Fermi level at the conduction-band bottom, the formation energies, in the order in which the acceptors would pin it, are 5.86 eV for the Si vacancy (4−), 5.53 eV for the Si vacancy (3−, spin 1/2), 4.05 eV for the C vacancy (2−), 5.44 eV for the Si vacancy (2−, spin 1), 7.22 eV for interstitial C (2−), 4.11 eV for the C vacancy (−, spin 1/2), 5.85 eV for the Si vacancy (−, spin 3/2) and 6.98 eV for interstitial C (−, spin 1/2). Where a defect costs more at a greater charge, by these energies it never takes that charge with the Fermi level in the gap. Around the Si vacancy (4−), its 4 nearest C (at first 1.89 Å away) move about 0.15 Å outwards.", "HSE06 often falls short in a gap this wide. DD-RSH-CAM, a hybrid whose exact exchange follows the crystal's screening in r²SCAN, puts the band edges 3.1 eV apart, by our DFT code and without spin–orbit coupling. With its edges in place of HSE06's, the same defects would give a p-type limit of −0.48 eV and an n-type limit of −1.30 eV. In our tests on four oxides and nitrides, published n-type limits lay within about 0.2 eV of DD-RSH-CAM's, and three p-type ones between the two hybrids'.", "The C vacancy (4+), the C vacancy (3+), interstitial C (3+) and interstitial Si (5+) are left out, since each doesn't hold that charge here, and takes electrons from the valence band or from distant atoms. The C vacancy (4−), the C vacancy (3−), the Si vacancy (5−), interstitial C (4−) and interstitial C (3−) are left out, since each doesn't hold that charge here, and gives electrons to the conduction band or to distant atoms. Whether a defect holds a charge was tested only in PBEsol or r²SCAN, so a state that is left out might be held with the Fermi level between r²SCAN's band edge and HSE06's. The p-type limit lies beyond r²SCAN's own band edge, so such a state could pin the Fermi level sooner. One of the runs for interstitial C (2+) gave no usable energy, so a cheaper form may have been missed. Far inside a band, a charge state that wasn't calculated can form first. So may one that the defect doesn't hold at the band's edge. Such a limit can therefore be too hopeful, by up to about 1 eV.", "The remaining notes are on the crystal's structure and ground state.", "Another structure of this formula is level with the crystal within the error of its estimate. The estimate rests on a stored DFT result in VASP's r²SCAN, shifted by a fit to the scale of our DFT code's r²SCAN. Only the shift depends on a structure that a learned potential relaxed."]}, "run_times": {"this_property": ["Our DFT code, r²SCAN single point (20 atoms, 64 k-points): 9 s on 4 vCPUs (AMD EPYC 7R13).", "Our DFT code, HSE06 single point (20 atoms, 64 k-points): 28 s on 16 vCPUs (AMD EPYC).", "Our DFT code, r²SCAN single point with band energies (20 atoms, 144 k-points, bands at 4 k-points): 10 s on 4 vCPUs (Intel Xeon 6975P-C).", "Our DFT code, r²SCAN DFPT Γ-point phonons, permittivity and Born charges with their ground state (20 atoms, 64 k-points, further k-points of its own for the field's response): 5 s on one H100 GPU.", "pydefect, finite-size charge corrections, 77 runs: 2 to 5 s each on 4 vCPUs (AMD EPYC), summing to 4.7 min.", "Our DFT code, r²SCAN DFPT permittivity and Born charges with their ground state (20 atoms, 64 k-points, further k-points of its own for the field's response): 38 s on 16 vCPUs (AMD EPYC).", "Our DFT code, RPA@r²SCAN dielectric matrix at one q-point with its ground state (20 atoms, 9 k-points, 862 empty bands, 150 eV screening cutoff): 17 s on 16 vCPUs (AMD EPYC).", "Our DFT code, DD-RSH-CAM single point (20 atoms, 64 k-points): 38 s on 16 vCPUs (AMD EPYC).", "Its runs, timed or not, include those on the perfect crystal, and any on an element, but not those behind its hull of competing phases."]}}